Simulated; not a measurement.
{"formula": "CuZnAl", "space_group": "Pnma", "property": "plasma frequency and Fermi velocity", "method": {"name": "r²SCAN", "program": "The DFT code and BoltzTraP2 26.3.1", "known_error": "In our tests on 28 metals, its plasma frequencies missed the measured ones by 13% in the median and were mostly too high, most of all in the magnets Fe and FeSn, at 1.7 and 2.6 times the measured."}, "notes": ["BoltzTraP2 interpolated the bands from 3519 irreducible k-points. The sums over the Fermi surface are at 300 K, without spin–orbit coupling. The plasma frequency is Drude's, unscreened. All electrons are taken to have one mean free path λ, which isn't calculated. Correlations that make electrons heavier are left out."], "structure": {"cell": {"a": 7.924, "b": 3.753, "c": 6.026}, "sites": [["Cu", "4c", 0.109, 0.25, 0.0028], ["Zn", "4c", 0.375, 0.25, 0.2169], ["Al", "4c", 0.3743, 0.25, 0.7832]], "relaxed_in": "r²SCAN", "starting_structure": "a calculated one from the Alexandria database"}, "values": {"plasma_frequency_eV": 7.27, "rms_fermi_velocity_1e5_m_per_s": 10.3, "resistivity_times_mean_free_path_1e-16_ohm_m2": 10.0, "lowest_plasma_frequency_eV": 6.45, "highest_plasma_frequency_eV": 8.23, "resistivity_times_mean_free_path_along_best_axis_1e-16_ohm_m2": 8.06, "resistivity_times_mean_free_path_along_worst_axis_1e-16_ohm_m2": 12.8}, "ground_state": {"method": "r²SCAN", "program": "dft", "energy_above_hull_meV_per_atom": 87, "magnetic_order": "none"}, "notes_on_the_results": {"notes": ["The plasma frequency is 8.23 eV along b, 7.02 along c and 6.45 along a, with a root mean square of 7.27. On their own k-mesh, these sums have 0.29 states per eV and atom at the Fermi level.", "The resistivity times λ is 8.06 × 10⁻¹⁶ Ω m² along b, 10.4 along c and 12.8 along a, with a harmonic mean of 10.0."]}, "run_times": {"this_property": ["r²SCAN single point with band energies, 12 runs (12 atoms, 240 k-points): from 11 s (bands at 84 k-points) to 65 s (bands at 1,173 k-points) on 16 vCPUs (Intel Xeon), summing to 5.6 min.", "BoltzTraP2, band interpolation and Boltzmann transport, 4 runs (12 atoms, 10 bands): from 20 s (84 irreducible k-points) to 36 s (1,326 irreducible k-points) on 4 vCPUs (AMD EPYC), summing to 1.7 min.", "BoltzTraP2, band interpolation and Boltzmann transport (12 atoms, 10 bands, 3,519 irreducible k-points): 55 s on 32 vCPUs (AMD EPYC).", "Together these used 2.1 vCPU-hours."]}}